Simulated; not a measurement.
{"formula": "K2FeF5", "space_group": "C2/m", "property": "dielectric response", "method": {"name": "r²SCAN+U (U = 2.5 eV on Fe) finite displacements for the vibrations and the Born charges, by forces and Berry phases, and HSE06 perturbation theory for the electronic permittivity, at 0 K, in its magnetic order", "program": "dft", "known_error": "In our tests of this method on magnetic insulators in which HSE06 gave a value, most of them with a U, the electronic permittivity was typically 5% from the measured one (12 crystals, whose mean errors reached 10%), and the static one typically 7% (15, many measured at room temperature, whose mean errors reached 21%)."}, "notes": ["Perturbation theory here doesn't take r²SCAN with spin, so the electronic permittivity is HSE06's, on the same structure.", "The indices and the reflectance, at normal incidence, hold well below the gap and above the vibrations, and the polarisability is by Clausius and Mossotti's relation. A single permittivity is a mean over directions, and the single index and the reflectance follow from the mean electronic permittivity. The principal indices are listed lowest first, and the birefringence is their spread.", "Tensors have x along a and y in the plane of a and b, and a Born tensor is that of the atom at its site's listed position, with a row for each direction of the field. An element's sites are numbered in the structure's order.", "The listed frequencies are harmonic, at Γ and transverse, with each degenerate set given once. Stability away from Γ wasn't calculated.", "The remaining notes are on the crystal's structure and ground state.", "In our tests on five chlorides and bromides, the gap in r²SCAN with a U was up to 1.5 eV too narrow. We have tested no fluoride, whose gap may be several eV too narrow.", "r²SCAN+U can choose the wrong magnetic order, or give one to a crystal that really has none."], "values": {"static_permittivity": 7.23, "electronic_permittivity": 2.15, "ionic_permittivity": 5.08, "refractive_index": 1.47, "principal_refractive_indices": [1.459, 1.467, 1.476], "birefringence": 0.017, "reflectance_below_the_gap": 0.036, "electronic_polarisability_Å3_per_formula_unit": 7.89, "static_permittivity_tensor": [[5.57, 0, -0.17], [0, 8.77, 0], [-0.17, 0, 7.37]], "electronic_permittivity_tensor": [[2.14, 0, -0.01], [0, 2.18, 0], [-0.01, 0, 2.13]], "born_charges_e": [{"site": "K1", "mean": 1.22, "tensor": [[1.25, 0, 0.09], [0, 1.23, 0], [0.13, 0, 1.18]]}, {"site": "K2", "mean": 1.19, "tensor": [[1.26, 0, -0.09], [0, 1.14, 0], [-0.14, 0, 1.16]]}, {"site": "Fe", "mean": 3.19, "tensor": [[3.02, 0, -0.03], [0, 3.39, 0], [-0.03, 0, 3.16]]}, {"site": "F1", "mean": -1.2, "tensor": [[-0.68, 0.01, -0.02], [0.02, -1.51, 0.74], [-0.03, 0.66, -1.4]]}, {"site": "F2", "mean": -1.12, "tensor": [[-1.63, 0, -0.08], [0, -0.87, 0], [0.06, 0, -0.84]]}, {"site": "F3", "mean": -1.1, "tensor": [[-1.61, 0, 0.13], [0, -0.85, 0], [-0.02, 0, -0.82]]}, {"site": "F4", "mean": -1.09, "tensor": [[-0.8, -0.03, 0], [-0.01, -1.26, -0.37], [0.02, -0.41, -1.22]]}], "infrared_active_frequencies_cm-1": [60, 83, 89, 110, 121, 128, 132, 148, 160, 170, 174, 188, 229, 232, 249, 277, 279, 304, 377, 402, 475, 481, 495, 555], "permittivity_that_each_adds": [0.25, 0.09, 0.08, 0.11, 0.76, 0.74, 0.52, 0.21, 0.69, 0.13, 0.01, 0.0, 0.14, 0.36, 0.28, 0.0, 0.0, 0.03, 0.02, 0.0, 0.24, 0.22, 0.19, 0.0], "other_optical_frequencies_cm-1": [69, 93, 112, 118, 124, 134, 149, 150, 156, 157, 176, 207, 213, 217, 273, 273, 299, 435, 479, 484, 545], "highest_polar_longitudinal_frequency_cm-1": 574}, "structure": {"cell": {"a": 13.051, "b": 5.716, "c": 7.259, "beta": 118.4}, "sites": [["K", "4i", 0.0276, 0, 0.7542], ["K", "4i", 0.3329, 0, 0.7282], ["Fe", "4i", 0.313, 0, 0.2224], ["F", "4e", 0.25, 0.25, 0], ["F", "4i", 0.1576, 0, 0.1937], ["F", "4i", 0.4438, 0, 0.1708], ["F", "8j", 0.1357, 0.2579, 0.5748]], "relaxed_in": "r²SCAN+U (U = 2.5 eV on Fe)", "starting_structure": "a measured one from the Crystallography Open Database"}, "ground_state": {"method": "r²SCAN+U", "program": "dft", "energy_above_hull_meV_per_atom": 0, "magnetic_order": "antiferromagnetic"}, "notes_on_the_results": {"notes": ["Of the 5.08 that the ions add to the mean permittivity, 0.76 comes from the vibration at 121 cm⁻¹ (kinetic energy 59% K, 29% F and 12% Fe), 0.74 from that at 128 cm⁻¹ (63% K and 34% F) and 0.69 from that at 160 cm⁻¹ (65% K and 27% F). The lowest vibration that adds 0.1 or more is at 60 cm⁻¹ (90% F), and adds 0.25. The polar vibrations' mean frequency, weighted by what each adds and taken over inverse squares, is 133 cm⁻¹.", "The lowest optical vibration's kinetic energy is 90% F, and the highest one's 100% F.", "The structure's symmetry forbids piezoelectricity.", "For comparison, the crystal was relaxed again and calculated wholly in PBEsol, with a U of 3.5 eV on Fe. Its volume there is 0.7% larger. Its gap on the k-mesh is then 3.20 eV. That gives a mean electronic permittivity of 2.37 and a static one of 9.12, with the lowest vibration at 47 cm⁻¹. That relaxation, and any run in PBEsol with phonons or Berry phases, count in this record's times, but not in its values."]}, "run_times": {"this_property": ["r²SCAN+U finite-difference Γ-point phonons with their ground state (16 atoms, 48 k-points, spin-polarised): 4.6 min on 16 vCPUs (AMD EPYC).", "r²SCAN+U single point with Berry-phase polarisation, 11 runs (16 atoms, 4×4×4 k-mesh, spin-polarised): 28 to 35 s each on 4 vCPUs (AMD EPYC), summing to 5.9 min.", "r²SCAN+U single point with Berry-phase polarisation, 19 runs (16 atoms, 4×4×4 k-mesh, spin-polarised): 13 to 21 s each on 16 vCPUs, summing to 5.0 min.", "HSE06 single point (16 atoms, 12 k-points, spin-polarised): 24 s on 16 vCPUs (AMD EPYC).", "HSE06 DFPT permittivity and Born charges with their ground state (16 atoms, 12 k-points, further k-points of its own for the field's response, spin-polarised): 3.5 min on 16 vCPUs (AMD EPYC).", "PBEsol+U single point (16 atoms, 48 k-points, spin-polarised): 20 s on 4 vCPUs (AMD EPYC).", "PBEsol+U single point (16 atoms, 180 k-points, spin-polarised): 16 s on 16 vCPUs (AMD EPYC).", "PBEsol+U relaxation (16 atoms, 48 k-points, spin-polarised, 5 steps): 16 s on 16 vCPUs (AMD EPYC).", "PBEsol+U single point with band energies, 2 runs (16 atoms, 180 k-points, spin-polarised): 34 s (bands at 79 k-points) and 36 s (bands at 92 k-points) on 16 vCPUs (AMD EPYC).", "PBEsol+U DFPT Γ-point phonons, permittivity and Born charges with their ground state (16 atoms, 48 k-points, further k-points of its own for the field's response, spin-polarised): 82 s on 16 vCPUs (AMD EPYC).", "Together these used 4.8 vCPU-hours."]}}